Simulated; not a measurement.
{"material": "amorphous Ta₆₄Nb₂₇Si₉ oxide", "nominal_atomic_percent": {"Nb": 7.81, "O": 71.06, "Si": 2.6, "Ta": 18.52}, "how_its_cells_were_made": "The learned potential PET-MAD-S 1.6 cooled 6 melts of about 99 atoms (starting temperature 4200 to 4400 K) at 93 to 97 K/ps, with its pressure corrected to DFT's, to 45% of their starting temperature, and then to 300 K in a few ps. VASP, in r²SCAN+rVV10 without spin, then relaxed each glass's atoms and volume at 0 K. Springs kept the hot anions from pairing. So fast a quench leaves more disorder than a real glass has, and the composition may really crystallise or unmix.", "cell": "Number 1 of 6. One cell's values scatter about the glass's.", "atoms_in_the_cell": {"Nb": 8, "O": 71, "Si": 3, "Ta": 18}, "structure": {"method": "A learned potential's quench, last relaxed in r²SCAN+rVV10 by our DFT code.", "cubic_cell_side_angstrom": 11.236, "positions_angstrom": {"Nb": [[10.52, 8.2, 1.68], [5.01, 9.11, 2.22], [5.54, 5.11, 7.61], [4.44, 8.32, 8.6], [2.19, 5.86, 7.55], [1.95, 6.71, 1.4], [7.58, 2.68, 0.82], [0.69, 9.14, 4.42]], "O": [[3.11, 8.22, 1.6], [8.67, 3.06, 7.84], [1.95, 10.55, 9.86], [7.39, 5.68, 8.61], [7.94, 4.6, 0.22], [9.91, 5.02, 7.67], [5.01, 0.06, 5.78], [7.45, 5.29, 3.04], [8.23, 0.25, 9.26], [9.46, 6.23, 10.0], [3.7, 4.93, 6.95], [3.82, 3.39, 11.07], [1.94, 6.65, 10.81], [11.06, 6.45, 0.88], [3.75, 8.75, 10.23], [1.97, 0.12, 1.15], [9.47, 5.95, 5.47], [10.39, 3.78, 4.26], [4.2, 2.35, 6.19], [2.6, 2.68, 1.99], [10.7, 11.09, 10.51], [7.72, 0.99, 6.51], [5.62, 0.93, 8.49], [2.35, 8.83, 5.23], [0.9, 5.73, 6.29], [7.95, 3.9, 5.44], [0.79, 7.62, 2.91], [4.89, 8.24, 6.49], [6.95, 7.08, 10.91], [8.78, 2.92, 2.26], [8.65, 7.47, 1.86], [6.78, 9.83, 2.19], [1.19, 4.35, 0.19], [4.04, 10.14, 7.87], [10.42, 3.98, 10.01], [4.84, 6.36, 8.85], [3.01, 5.37, 2.08], [0.36, 0.5, 8.13], [0.75, 8.9, 0.64], [5.86, 2.59, 1.35], [11.13, 1.82, 2.48], [7.57, 7.7, 4.4], [1.06, 1.76, 10.43], [8.77, 8.96, 10.24], [8.97, 7.75, 7.7], [6.66, 1.38, 4.1], [1.66, 4.63, 8.98], [2.74, 7.6, 7.81], [3.61, 0.79, 3.49], [9.28, 1.49, 4.41], [8.03, 0.85, 0.61], [6.18, 5.81, 5.96], [8.07, 10.44, 4.54], [5.79, 7.42, 2.12], [6.06, 3.43, 8.01], [4.59, 9.4, 3.97], [1.26, 10.5, 3.34], [4.31, 10.31, 0.96], [11.13, 8.23, 5.98], [10.08, 8.84, 3.53], [1.38, 1.66, 4.63], [5.43, 5.12, 1.12], [2.98, 2.09, 8.67], [7.69, 2.72, 10.01], [9.42, 9.86, 1.43], [4.68, 3.38, 3.56], [0.36, 6.77, 8.63], [2.49, 0.14, 6.5], [10.93, 2.47, 6.56], [11.09, 10.66, 5.47], [6.39, 8.57, 8.72]], "Si": [[0.75, 0.38, 9.66], [7.92, 0.77, 4.92], [9.95, 2.54, 3.33]], "Ta": [[6.99, 6.13, 1.27], [8.98, 10.71, 10.91], [8.69, 4.38, 9.38], [3.98, 9.64, 5.84], [1.7, 1.19, 2.77], [7.36, 1.61, 8.3], [3.96, 1.01, 7.54], [0.13, 5.68, 10.29], [7.66, 5.75, 4.8], [7.85, 7.58, 9.29], [10.47, 6.88, 7.01], [4.82, 1.69, 4.51], [0.69, 0.85, 6.22], [4.18, 3.79, 1.76], [2.17, 3.24, 10.25], [2.52, 9.8, 0.28], [9.71, 3.84, 6.14], [8.15, 9.05, 3.27]]}}, "density": {"method": "The volume that VASP's r²SCAN+rVV10 gave after the learned potential's quench.", "known_error": "It was 4% from the measured density (root mean square) in 45 oxide glasses and dense films.", "g_per_cm3": 6.11}, "thermal_conductivity": {"method": "Calculated by the harmonic theory of Allen and Feldman, in r²SCAN+rVV10 without spin, by our plane-wave PAW DFT code. That relaxed the cell's atoms again at its volume, to 0.003 eV/Å, and found its force constants by perturbation theory, at 500 eV and Γ. They were interpolated to 4×4×4 wavevectors, with the long-ranged forces of the Born charges. A mode's diffusivity sums its couplings to the others by the heat flux, and we gave that sum's delta function a Gaussian's standard deviation of 1.2 meV, which is four spacings of the lower half of the modes. The modes have Bose–Einstein statistics, and the structure is frozen at every temperature. Anharmonicity, the long free paths of sound waves, any electrons' heat and a film's interfaces are left out.", "known_error": "It usually reads low, and it failed its check on films. For about 55 bulk oxide glasses at room temperature, it gave a median 0.8 of the measured value, and 0.65 to 1.1 for eight in ten. About a quarter of those were measured as diffusivities, which we multiplied by our own heat capacities. For 19 oxide and nitride films the median was 0.8 too, but that range was 0.5 to 1.6, and it predicted the changes between one laboratory's films no better than assuming none. In–Zn and In–Ga–Zn oxides read 0.45 to 0.75, and no oxide of Hf or Zr could be checked. Other temperatures are nearly unchecked, and the cold values can be much lower still, as Si₃N₄'s was at 100 K.", "at_300_k_w_per_m_k": 0.691, "along_x_y_and_z_at_300_k_w_per_m_k": [0.781, 0.631, 0.662], "by_temperature_w_per_m_k": {"100 K": 0.366, "150 K": 0.49, "200 K": 0.578, "250 K": 0.643, "300 K": 0.691, "400 K": 0.755, "500 K": 0.794, "600 K": 0.818}}, "dielectric_response": {"method": "Perturbation theory in r²SCAN+rVV10 by our DFT code, on a shifted 2×2×2 mesh, with the ions' part from the harmonic modes at Γ. One soft mode can dominate that part in a cell.", "known_error": "These weren't themselves checked against measurements. In 356 oxide cells both constants were a median 2% above those of a method in VASP, whose static constant erred by about 25% against measured oxides. That one was 1.6 to 1.8 times too high for five of nine films with much La or Zr, and only 0.4 to 0.6 of the four highest measured constants, those of Nb₂O₅, SrTa₂O₆, LaLuO₃ and a bismuth borate.", "electronic_dielectric_constant": 4.17, "static_dielectric_constant": 20.4, "mean_born_charges_e": {"Nb": 5.92, "O": -2.47, "Si": 4.28, "Ta": 6.4}}, "run_times": ["r²SCAN+rVV10 relaxation, perturbation theory with a field and Allen–Feldman sums in our DFT code (100 atoms): 526 s on 16 vCPUs (AMD EPYC)."]}